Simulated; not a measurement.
{"formula": "NaCrSi2O6", "space_group": "C2/c", "property": "surface energy and band edges", "of": {"face": "(1 0 0)", "termination": "half a plane of NaCr, with O at 1.04 Å beneath it as cut"}, "method": {"name": "r²SCAN+U (U = 1 eV on Cr) on a slab, with HSE06 for the band edges that are marked so", "program": "dft", "known_error": "Magnets with a gap are untested, and on ten faces of other crystals ionisation energies were on average 0.8 eV too low in r²SCAN and 0.4 eV off in HSE06, and up to 1.7 and 1.1 too low. No slab in those tests had a U."}, "notes": ["The slab was started in the crystal's magnetic order, and no other was tried at the face.", "The band edges are the crystal's own, and leave out the face's states in the gap.", "The moments are sizes, for each element's outermost atoms, however deep those lie. Each is within a sphere whose radius is about 0.4 of its atom's shortest bond, so a change in that bond at the face changes the value by that alone.", "The cut leaves half of one plane on each side, and a face that ends in a whole plane can have very different values.", "The cut breaks 17.4 Na–O (2.37 to 2.79 Å) and 13.0 Cr–O (1.95 to 2.05 Å) bonds per nm², for the two new faces together.", "With a U, the d or f electrons at a face may have several states, and no other was sought.", "The slab is bare and stoichiometric. A learned potential (PET-OMat) chose its cut and starting positions, from which r²SCAN+U relaxed it, with its middle held. A reconstruction may have been missed.", "The remaining notes are on the crystal's structure and ground state.", "In our tests on oxides, the gap in r²SCAN with a U missed measured ones by 0.5 eV on average, and was about as often too wide as too narrow.", "r²SCAN+U can choose the wrong magnetic order, or give one to a crystal that really has none."], "caution": "Some of these results are doubtful; see the notes after them.", "values": {"surface_energy_J_per_m2": 1.41, "ionisation_energy_eV": 4.25, "electron_affinity_eV": 0.97, "ionisation_energy_hse06_eV": 5.19, "electron_affinity_hse06_eV": 0.35, "gap_at_face_eV": 2.06, "filled_surface_states_above_valence_top_eV": 0.7, "empty_surface_states_below_conduction_bottom_eV": 0.52, "tensile_surface_stress_averaged_over_directions_N_per_m": -3.1, "outer_atoms_move_out_from_slab_middle_A": {"Na": -0.01, "Cr": -1.05}, "moment_within_spheres_of_topmost_atoms_μB": {"Cr": 2.26}, "their_moment_within_spheres_in_the_crystal_μB": {"Cr": 2.42}}, "structure": {"cell": {"a": 9.593, "b": 8.714, "c": 5.28, "beta": 107.68}, "sites": [["Na", "4e", 0, 0.2006, 0.25], ["Cr", "4e", 0, 0.5924, 0.25], ["Si", "8f", 0.2072, 0.0916, 0.7648], ["O", "8f", 0.114, 0.4201, 0.1375], ["O", "8f", 0.1393, 0.2589, 0.6944], ["O", "8f", 0.1467, 0.0097, 0.9899]], "relaxed_in": "r²SCAN+U (U = 1 eV on Cr)", "starting_structure": "a measured one from the Crystallography Open Database", "slab": {"atoms": 100, "thickness_A": 22.8, "surface_cell": {"a": 5.28, "b": 8.71, "gamma": 90.0}}}, "ground_state": {"method": "r²SCAN+U", "program": "dft", "energy_above_hull_meV_per_atom": 0, "magnetic_order": "ferromagnetic", "kind_of_order_is_decided_in_this_method": false}, "notes_on_the_results": {"notes": ["Relaxing forms new Si–O bonds of 1.66 Å.", "It moves Cr atoms by up to 1.1 Å, so the values are of a face that has rearranged, and may no longer end as it was cut.", "The lowest of the face's empty states lies only 1.49 eV under the vacuum level, and so may reach well outside the face.", "Another cut of this face, which the learned potential puts about as low or lower, wasn't calculated to the end or failed a check.", "The remaining notes are on the crystal's structure and ground state.", "The magnetic order is undecided, since the lowest states are too close to rank with confidence.", "The gap depends on the order: in r²SCAN+U and on the same k-points, another state, with opposed spins and no net moment, has a gap that is 0.12 eV wider."]}, "run_times": {"this_property": ["The learned potential PET-OMat, first guess at the structure, which DFT may not use (20 atoms): 7 s on 4 vCPUs (Intel Xeon).", "The learned potential PET-OMat, screening and relaxations of candidate slabs, 4 runs: from 1.8 min (at most 96 atoms, 1 face) to 12 min (at most 200 atoms, 4 faces) on 16 vCPUs (AMD EPYC), summing to 25 min.", "r²SCAN+U relaxation in a fixed cell, 4 runs (spin-polarised, cell with vacuum): from 30 s (40 atoms, 12 k-points, 5 steps) to 1.9 min (100 atoms, 8 k-points, 7 steps) on 16 vCPUs (AMD EPYC), summing to 5.0 min.", "r²SCAN+U relaxation in a fixed cell, 2 runs (60 atoms, spin-polarised, cell with vacuum): 6 s (8 k-points, 5 steps) and 6 s (9 k-points, 6 steps) on one H100 GPU.", "r²SCAN+U single point, 3 runs (spin-polarised): from 14 s (20 atoms, 4×4×4 k-mesh) to 74 s (40 atoms, 16 k-points, cell with vacuum) on 4 vCPUs, summing to 1.9 min.", "r²SCAN+U single point, 12 runs (spin-polarised): from 15 s (40 atoms, 6 k-points, cell with vacuum) to 7.5 min (100 atoms, 77 k-points, cell with vacuum) on 16 vCPUs, summing to 17 min.", "r²SCAN+U single point with band energies, 3 runs (spin-polarised, cell with vacuum): from 93 s (60 atoms, 16 k-points, bands at 29 k-points) to 3.0 min (100 atoms, 12 k-points, bands at 29 k-points) on 16 vCPUs (AMD EPYC), summing to 6.9 min.", "r²SCAN+U single point with band energies, 2 runs (20 atoms, bands at 1 k-point, spin-polarised): 12 s (30 k-points) and 15 s (36 k-points) on 4 vCPUs (AMD EPYC).", "HSE06 single point with band energies (20 atoms, 30 k-points, bands at 3 k-points, spin-polarised): 28 s on 16 vCPUs (AMD EPYC).", "HSE06 single point, 3 runs (spin-polarised, cell with vacuum): from 73 s (40 atoms, 6 k-points) to 2.7 min (60 atoms, 6 k-points) on 16 vCPUs (AMD EPYC), summing to 5.8 min.", "Together these used 16 vCPU-hours and 11 s of an H100.", "These runs were for 4 cuts of its faces together."]}}